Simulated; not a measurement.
{"formula": "K2AgAuS2", "space_group": "C2/m", "property": "refractive index and optical absorption", "method": {"name": "r²SCAN+rVV10 by independent particles, moved to HSE06's gap, without excitons, local fields, phonons or spin–orbit coupling", "program": "dft", "known_error": "In our tests on 54 crystals with direct gaps over 1.2 eV, it missed the refractive index measured below the gap by 3% on average, while Abbe numbers were about a quarter too high, and absorption near the edge was often only half the measured."}, "notes": ["If p, d or f levels of Au form a band edge, spin–orbit coupling mixes them, which can brighten a weak or forbidden transition, though not one that parity forbids, and can shrink the spread between polarisations.", "The onsets share the error of HSE06's gap. In our tests on 80 compounds of Cu or Ag, HSE06 missed the measured gap by 0.35 eV on average, and was usually too narrow.", "Coordinates of k are in the reciprocal axes of the conventional cell.", "The remaining notes are on the crystal's structure and ground state.", "r²SCAN+rVV10 puts Cu's and Ag's filled d levels too high, so such a compound's gap is typically 0.6 to 1.1 eV too narrow, and can close."], "caution": "Some of these results are doubtful; see the notes after them.", "values": {"refractive_index_at_long_wavelengths": 2.18, "electronic_permittivity": 4.76, "refractive_index_at_589_nm": 2.3, "refractive_index_at_589_nm_by_polarisation": {"along b": 2.06, "at 31° from a": 2.31, "at 33° from c": 2.5}, "birefringence_at_long_wavelengths": 0.367, "birefringence_at_589_nm": 0.438, "abbe_number": 13, "onset_of_direct_absorption_at_1_per_μm_eV": 3.6, "onset_above_band_gap_eV": 0.54, "onset_of_direct_absorption_at_10_per_μm_eV": 3.79, "direct_absorption_at_589_nm_per_μm": 0, "efficiency_of_an_ideal_solar_cell_0.5_μm_thick_by_direct_absorption_percent": 0.8}, "structure": {"cell": {"a": 7.999, "b": 6.268, "c": 6.177, "beta": 91.76}, "sites": [["K", "4i", 0.3701, 0, 0.2583], ["Ag", "2a", 0, 0, 0], ["Au", "2c", 0, 0, 0.5], ["S", "4i", 0.2216, 0, 0.7529]], "relaxed_in": "r²SCAN+rVV10", "starting_structure": "a calculated one from the Open Quantum Materials Database"}, "ground_state": {"method": "r²SCAN+rVV10", "program": "dft", "energy_above_hull_meV_per_atom": 3, "magnetic_order": "none"}, "notes_on_the_results": {"notes": ["Every transition is moved up by 0.66 eV, which makes the least direct gap 3.46 eV, as in HSE06. The band gap in HSE06 is 3.06 eV, and without phonons nothing is absorbed between the two.", "The transition across r²SCAN+rVV10's least direct gap, at a point near k = (0.15, 0, −0.02), is weak: its Kane energy 2|p|²/m is 0.20 eV, as a mean over polarisations. The first transition at that point whose mean Kane energy is 1 eV or more lies 0.31 eV higher.", "Some polarisation reaches 1 per μm at 3.51 eV, and at 3.75 eV all of them do, a spread of 0.25 eV. The first polarisation lies along b and the last at 20° from c, 90° apart. In between, the strongest absorption falls back to 1.4 per μm, at 3.60 eV.", "Up to 10 eV, the mean ε₂, smoothed by 0.1 eV, has peaks of 5.6 at 4.3 eV and 8.0 at 5.7 eV.", "Sunlight (AM1.5G) offers 1.5 mA/cm² above the band gap of 3.06 eV, of which a film 500 nm thick on a mirror, with no reflection at its front, absorbs 0.3 by direct transitions. With only the radiative loss of a perfect absorber with that gap, a film's efficiency would be 0.8%. With so indirect a gap a real film also absorbs with a phonon's help, as silicon does, and could be far more efficient.", "Spin–orbit coupling, which is left out, narrows the least direct gap by 0.08 eV, and may move the onsets by as much."]}, "run_times": {"this_property": ["HSE06 single point with band energies (6 atoms, 75 k-points, bands at 6 k-points): 14 s on 16 vCPUs (Intel Xeon).", "r²SCAN+rVV10 single point with independent-particle optics (6 atoms, 128 k-points, 64-point k-mesh for the optics, 63 bands, k·p interpolation between the k-points): 39 s on 4 vCPUs (Intel Xeon).", "r²SCAN+rVV10 single point with independent-particle optics (6 atoms, 128 k-points, 1 k-point for the optics, 13 empty bands): 9 s on 4 vCPUs (AMD EPYC).", "Together these used 6.9 vCPU-minutes."]}}